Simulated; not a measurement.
{"material": "GaN with Zn on 16.7% of the cation sites and Si on 16.7% of the cation sites, as a (0001) film at -2% biaxial strain", "series": ["GaN with 8 X on cation sites and 8 Si on cation sites, in a cell of 48 formula units, as a film at -2% strain: the element X changes", "GaN with 8 Zn on cation sites and 8 X on cation sites, in a cell of 48 formula units, as a film at -2% strain: the element X changes", "GaN with n Zn on cation sites and n Si on cation sites, in a cell of 48 formula units, as a film at -2% strain: the number n changes", "GaN with 8 Zn on cation sites and 8 Si on cation sites, in a cell of 48 formula units, as a film: the strain changes"], "method": "Plane-wave PAW DFT in our DFT code, with static nuclei, in a neutral periodic cell of 48 formula units, Ga32Zn8Si8N48. Structures were searched with the learned potential PET-MAD, which also proposed the steps, and relaxed on r²SCAN+rVV10's forces at the k-point (¼, ¼, ¼). Values in r²SCAN, PBEsol and LDA are each relaxed again in that functional, on its own lattice, and HSE06's are single points on the r²SCAN+rVV10 structures. Energies, gaps and charges are taken on four k-points that include Γ, after a search for lower electronic states, which also tries spin in the main method, and in the others if the gap is narrow. A gap is between the last filled and the first empty level there, a defect's included. The smooth cutoff is centred at 570 eV, or 510 eV in HSE06. The film is a bulk cell with no surfaces, whose plane is held at this strain from the same composition's stress-free wurtzite phase (positive is tensile). Its height is free. The cations are in one fixed quasi-random arrangement. Coordinations are Hoppe's effective ones, with their weighted bond lengths. The dopants' and vacancies' sites aren't searched again in the reversed state, so it can differ in energy. Uniform reversal is a climbing elastic band on which the columns of atoms along c are held in step. The atoms are otherwise free. A barrier is its top over the starting state. That top wasn't tested for a second unstable direction, so a lower way may lie beside it. The polarisation is half the charge that a reversal moves along c, by Berry phases. Those phases, and the images' and the reversed state's energies, are at (¼, ¼, ¼). The steepest slope is the field along c at which the band's own path would run downhill throughout. Nothing is relaxed in a field, so it only estimates the intrinsic coercive field. Real films switch by nuclei and moving walls, at lower fields. The free path holds no atoms, and its barrier depends on the cell's size. It was searched with PET-MAD, on which its way between the saddles rests. The other methods have only the saddle that is highest in the main one.", "known_errors": ["The checks against measurements give mean differences, for r²SCAN+rVV10 unless another method is named. Our marks were set beforehand. A value's is in brackets, and changes between compositions or stresses have to be within 50% of their size, with 80% going the right way.", "The polarisation, against the remanent one of AlScN, AlBN, AlYN, AlGdN, GaScN and ZnMgO films: 7% off on 15 values (mark 10%); the changes are 37% off; 6 of 6 go the right way. This met our marks.", "The steepest slope of a uniform reversal's energy against its polarisation, in stress-free cells, against alloy films' coercive fields: 4.0 times as large on 9 values (mark 50%). This missed our marks. In clamped AlScN it's 6 times. Films switch by nuclei and moving walls.", "That slope's relative changes, against those of coercive fields: the changes are 39% off; 12 of 14 go the right way. This met our marks.", "Barriers have no measured values. Other dopants weren't checked, nor the effects of vacancies.", "VASP's r²SCAN+rVV10 differs by 1% on 6 barriers (of 228 meV per formula unit on average).", "In undoped crystals, on 24 barriers (of 409 meV per formula unit on average), the differences from the RPA are 3% for r²SCAN+rVV10, 4% for r²SCAN, 8% for PBEsol, 4% for LDA and 2% for HSE06.", "The free path is searched twice, the second time harder, and the lower sound one is kept. ", "Our DFT code warns that the Berry phases' mesh is coarse, but 2×2×4 k-points changed 7 polarisations by 0.2% at most.", "Another quasi-random arrangement of the dopants changed 12 uniform barriers by 4% on average, and 19 meV per formula unit at most."], "starting_state": {"r²SCAN+rVV10": {"a_A": 3.085, "c_A": 5.18, "c_over_a": 1.679, "mean_u": 0.3711, "least_and_most_buckling_of_a_column_A": [0.58, 0.8], "volume_per_cation_site_A3": 21.35, "by_element": {"Ga": {"coordination": 3.9, "bond_A": 1.917, "bader_charge_e": 1.68}, "Zn": {"coordination": 3.9, "bond_A": 1.985, "bader_charge_e": 1.12}, "Si": {"coordination": 3.9, "bond_A": 1.757, "bader_charge_e": 3.15}, "N": {"coordination": 3.7, "bond_A": 1.884, "bader_charge_e": -1.83}}, "mean_stress_in_the_plane_GPa": -9.5}, "gap_eV": {"r²SCAN+rVV10": 1.75, "HSE06": 2.72}}, "uniform_reversal": {"by the layered hexagonal structure": {"motion": "Each buckled layer flattens, and buckles the other way.", "barrier_meV_per_formula_unit": {"r²SCAN+rVV10": 643.2, "r²SCAN": 624.2, "PBEsol": 605.0, "LDA": 638.9, "HSE06": 637.7}, "polarisation_uC_per_cm2": {"r²SCAN+rVV10": 145.7, "r²SCAN": 144.7, "PBEsol": 145.3, "LDA": 148.5}, "steepest_slope_as_a_field_there_and_back_MV_per_cm": {"r²SCAN+rVV10": [53.5, 55.5], "r²SCAN": [54.1, 53.4], "PBEsol": [52.3, 54.1], "LDA": [54.7, 56.3]}, "reversed_state's_energy_meV_per_formula_unit": {"r²SCAN+rVV10": 2.2, "r²SCAN": 2.1, "PBEsol": 1.9, "LDA": 2.1}, "r²SCAN+rVV10": {"anions'_mean_travel_against_the_cations_A": 1.337, "effective_charge_of_an_anion_over_that_travel_e": -2.91, "images": {"charge_switched_uC_per_cm2": [0.0, 0.8, 6.5, 20.5, 49.2, 94.2, 150.1, 198.7, 244.3, 280.4, 289.1, 291.1, 291.3], "energy_meV_per_formula_unit": [0.0, 3.7, 32.5, 117.9, 321.6, 559.4, 643.9, 563.5, 310.4, 53.4, 11.3, 3.0, 2.2], "largest_force_left_eV_per_A": 0.08}}, "top": {"r²SCAN+rVV10": {"a_A": 3.085, "c_A": 5.357, "c_over_a": 1.736, "mean_u": 0.5036, "least_and_most_buckling_of_a_column_A": [-0.03, -0.01], "volume_per_cation_site_A3": 22.08, "by_element": {"Ga": {"coordination": 3.1, "bond_A": 1.833, "bader_charge_e": 1.67}, "Zn": {"coordination": 3.0, "bond_A": 1.887, "bader_charge_e": 1.11}, "Si": {"coordination": 3.5, "bond_A": 1.716, "bader_charge_e": 3.15}, "N": {"coordination": 3.1, "bond_A": 1.811, "bader_charge_e": -1.82}}, "mean_stress_in_the_plane_GPa": -23.0}, "gap_eV": {"r²SCAN+rVV10": 1.82, "HSE06": 2.66}}}}, "lowest_free_path_found": {"search": "PET-MAD relaxed 10 paths, towards 1 reversed state. The one that was kept, by its r²SCAN+rVV10 top, began as the route by the layered hexagonal structure, taken by single columns. It has 18 high summits in PET-MAD, of which r²SCAN+rVV10 refined 1.", "barrier_meV_per_formula_unit": {"r²SCAN+rVV10": 121.2, "r²SCAN": 114.6, "PBEsol": 113.8, "LDA": 121.7, "HSE06": 112.1}, "r²SCAN+rVV10": {"barrier_eV_per_cell": 5.82, "barrier_over_the_lowest_uniform_one": 0.19, "columns_at_the_top": {"under a fifth of the way": 8, "on their way": 1, "over four fifths of the way": 15}}, "top": {"r²SCAN+rVV10": {"a_A": 3.085, "c_A": 5.302, "c_over_a": 1.718, "mean_u": 0.5359, "least_and_most_buckling_of_a_column_A": [-0.85, 0.83], "volume_per_cation_site_A3": 21.85, "by_element": {"Ga": {"coordination": 3.8, "bond_A": 1.913, "bader_charge_e": 1.68}, "Zn": {"coordination": 3.8, "bond_A": 1.977, "bader_charge_e": 1.13}, "Si": {"coordination": 3.8, "bond_A": 1.749, "bader_charge_e": 3.16}, "N": {"coordination": 3.6, "bond_A": 1.878, "bader_charge_e": -1.83}}, "mean_stress_in_the_plane_GPa": -10.3}, "gap_eV": {"r²SCAN+rVV10": 1.79, "HSE06": 2.76}}}, "changes": {"from": "GaN with Zn on 16.7% of the cation sites and Si on 16.7% of the cation sites, as a (0001) film at 0% biaxial strain", "the barrier to uniform reversal by the layered hexagonal structure, in meV per formula unit": {"r²SCAN+rVV10": 78.0, "r²SCAN": 67.0, "PBEsol": 72.2, "LDA": 81.4, "HSE06": 68.6, "methods_agree_on_the_sign": "yes"}, "the barrier on the lowest free path found, in meV per formula unit": {"r²SCAN+rVV10": 6.5, "r²SCAN": 5.7, "PBEsol": 6.4, "LDA": 7.3, "HSE06": 5.1, "methods_agree_on_the_sign": "yes"}, "the polarisation that reverses by the layered hexagonal structure, in μC/cm²": {"r²SCAN+rVV10": 8.5, "r²SCAN": 8.2, "PBEsol": 8.4, "LDA": 8.8, "methods_agree_on_the_sign": "yes"}}, "r²SCAN+rVV10_structure_at_the_top_by_the_layered_hexagonal_structure": {"cell_A": [[9.256, 0.0, 0.0], [0.0, 10.688, 0.0], [0.0, 0.0, 10.715]], "fractional_positions": {"Ga": "0.0129 0.9931 0.9898; 0.1807 0.2518 0.9989; 0.9982 0.1660 0.2054; 0.9937 0.0000 0.4493; 0.1695 0.2557 0.4286; 0.0113 0.1638 0.7293; 0.1569 0.4171 0.7122; 0.9983 0.6698 0.2274; 0.1735 0.9159 0.2460; 0.9987 0.4975 0.4406; 0.9961 0.6668 0.7003; 0.1590 0.9160 0.6785; 0.3465 0.1623 0.2377; 0.5035 0.4193 0.2224; 0.4943 0.2550 0.5129; 0.3248 0.4994 0.9227; 0.4873 0.7467 0.9556; 0.5000 0.9162 0.1756; 0.5082 0.7504 0.4967; 0.5008 0.9207 0.7573; 0.8394 0.2461 0.9555; 0.6649 0.1694 0.2198; 0.6606 0.9989 0.4783; 0.8365 0.2504 0.4829; 0.6703 0.1655 0.7226; 0.8452 0.4204 0.7503; 0.6594 0.4902 0.9499; 0.8219 0.9150 0.1772; 0.6684 0.5001 0.4897; 0.8237 0.7530 0.4591; 0.6734 0.6711 0.7611; 0.8336 0.9208 0.7662", "Zn": "0.1788 0.4238 0.2202; 0.3226 0.0036 0.9420; 0.3356 0.9992 0.4846; 0.3279 0.1577 0.6831; 0.4990 0.4221 0.7122; 0.3324 0.6846 0.6890; 0.6601 0.0163 0.9656; 0.8404 0.7454 0.9683", "Si": "0.0092 0.5017 0.0050; 0.1671 0.7403 0.9601; 0.1645 0.7461 0.4542; 0.4905 0.2515 0.9164; 0.3505 0.6648 0.2543; 0.3294 0.5027 0.5074; 0.8287 0.4167 0.1773; 0.6642 0.6616 0.1704", "N": "0.9997 0.9900 0.2029; 0.1711 0.2488 0.2298; 0.9992 0.1684 0.4413; 0.1743 0.4279 0.4665; 0.0046 0.9982 0.7399; 0.1656 0.2543 0.7012; 0.0080 0.1661 0.9969; 0.1571 0.4202 0.9686; 0.9895 0.4970 0.1846; 0.1855 0.7384 0.2730; 0.9997 0.6686 0.4361; 0.1606 0.9063 0.4536; 0.0061 0.5120 0.7658; 0.1531 0.7481 0.6462; 0.0188 0.6594 0.9945; 0.1678 0.8897 0.9742; 0.3330 0.9974 0.2056; 0.5028 0.2559 0.1961; 0.3389 0.1718 0.4523; 0.4888 0.4262 0.4821; 0.3269 0.9881 0.7243; 0.4961 0.2475 0.7382; 0.3487 0.1753 0.9725; 0.4863 0.4078 0.9553; 0.3460 0.5129 0.2509; 0.5017 0.7347 0.2010; 0.3312 0.6610 0.4631; 0.4993 0.9085 0.4542; 0.3231 0.5067 0.6821; 0.5002 0.7474 0.7578; 0.3170 0.6597 0.9834; 0.4982 0.9135 0.9817; 0.6645 0.0009 0.2335; 0.8302 0.2633 0.2025; 0.6654 0.1716 0.5023; 0.8297 0.4157 0.4409; 0.6678 0.9960 0.7134; 0.8424 0.2525 0.7387; 0.6554 0.1897 0.9438; 0.8451 0.4234 0.9906; 0.6778 0.5037 0.1968; 0.8167 0.7425 0.2074; 0.6616 0.6603 0.4411; 0.8317 0.9174 0.4756; 0.6751 0.5022 0.7458; 0.8344 0.7543 0.7230; 0.6589 0.6587 0.9936; 0.8335 0.9214 0.9708"}}, "run_times": ["one route's r²SCAN+rVV10 relaxations and elastic bands in our DFT code, with starts and steps from PET-MAD (96 atoms): 2,528 s on 8 vCPUs (AMD EPYC 9755).", "a search for paths with PET-MAD, and its r²SCAN+rVV10 saddles in our DFT code, 2 runs (96 atoms): 3,162 to 7,425 s each on 16 vCPUs (AMD EPYC 9755).", "r²SCAN+rVV10 single points in our DFT code, with a search for lower electronic states and Bader charges (96 atoms): 384 s on 8 vCPUs (AMD EPYC 9755).", "the phases, bands and saddle relaxed again in r²SCAN, in our DFT code, with steps from PET-MAD (96 atoms): 940 s on 8 vCPUs (AMD EPYC 9755).", "r²SCAN single points in our DFT code, with a search for lower electronic states (96 atoms): 126 s on 8 vCPUs (AMD EPYC 9755).", "the phases, bands and saddle relaxed again in PBEsol, in our DFT code, with steps from PET-MAD (96 atoms): 937 s on 8 vCPUs (AMD EPYC 9755).", "PBEsol single points in our DFT code, with a search for lower electronic states (96 atoms): 74 s on 8 vCPUs (AMD EPYC 9755).", "the phases, bands and saddle relaxed again in LDA, in our DFT code, with steps from PET-MAD (96 atoms): 655 s on 8 vCPUs (AMD EPYC 9755).", "LDA single points in our DFT code, with a search for lower electronic states (96 atoms): 59 s on 8 vCPUs (AMD EPYC 9755).", "HSE06 single points in our DFT code, with a search for lower electronic states (96 atoms): 36 s on one H100.", "r²SCAN+rVV10 single points in our DFT code, with a search for lower electronic states and Berry phases (96 atoms): 256 s on 8 vCPUs (AMD EPYC 9755).", "r²SCAN single points in our DFT code, with a search for lower electronic states and Berry phases (96 atoms): 259 s on 8 vCPUs (AMD EPYC 9755).", "PBEsol single points in our DFT code, with a search for lower electronic states and Berry phases (96 atoms): 145 s on 8 vCPUs (AMD EPYC 9755).", "LDA single points in our DFT code, with a search for lower electronic states and Berry phases (96 atoms): 166 s on 8 vCPUs (AMD EPYC 9755)."]}